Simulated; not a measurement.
{"formula": "YNi2Al10", "space_group": "Cmcm", "property": "relaxed structure and formation energy", "method": {"name": "r²SCAN", "program": "dft", "known_error": "On alloys and other crystals with few anions or none in our tests, it missed measured formation enthalpies by 0.05 eV per atom and volumes by 1.5% on average. Its competing phases and elements may have used any of our builds. Put on one zero, their energies agreed within 0.13 meV per atom in nine of ten, but about one magnetic run in fifty ended in another state."}, "notes": ["A learned potential took the relaxation's first steps, and DFT finished it. No distortion of lower symmetry was looked for, except any that an order of spins or orbitals brings, so the crystal may be unstable against one.", "The hull is built from a list of measured and predicted phases of these elements, in the same method. Most of those were relaxed by a learned potential and then loosely by DFT, which in a few left the potential's cell as it was.", "In our tests the cohesive energies of 22 transition metals missed by 0.4 eV per atom on average, and a compound carries its elements' errors in proportion.", "The states at the Fermi level are averaged over about 0.1 eV.", "A label such as Al1 counts that element's sites, in the structure's order.", "The formation energy is relative to hcp Y (ferromagnetic in r²SCAN, unlike the real metal; the moments lower that metal by about 40 meV per Y atom), ferromagnetic fcc Ni and fcc Al.", "Our list of phases has no other structure of this formula, so none was compared."], "structure": {"cell": {"a": 8.87, "b": 10.039, "c": 9.064}, "sites": [["Y", "4c", 0, 0.122, 0.25], ["Ni", "8d", 0.25, 0.25, 0], ["Al", "8e", 0.2226, 0, 0], ["Al", "8f", 0, 0.1603, 0.5991], ["Al", "8f", 0, 0.3816, 0.0603], ["Al", "8g", 0.1463, 0.6214, 0.25], ["Al", "8g", 0.2349, 0.3642, 0.25]], "relaxed_in": "r²SCAN", "before_relaxation": {"source": "a guess, made by putting other elements into another crystal's structure, and relaxing or resizing it with learned potentials", "space_group": "Cmcm", "cell": {"a": 8.88, "b": 10.15, "c": 8.951}, "sites": [["Y", "4c", 0, 0.1221, 0.25], ["Ni", "8d", 0.25, 0.25, 0], ["Al", "8e", 0.2207, 0, 0], ["Al", "8f", 0, 0.166, 0.5978], ["Al", "8f", 0, 0.384, 0.0668], ["Al", "8g", 0.1469, 0.6199, 0.25], ["Al", "8g", 0.2378, 0.3617, 0.25]]}}, "values": {"formation_energy_eV_per_atom": -0.354, "energy_above_hull_meV_per_atom": 63, "cohesive_energy_eV_per_atom": 4.15, "band_gap_eV": 0.0, "states_at_fermi_level_per_eV_per_atom": 0.45, "unenhanced_sommerfeld_coefficient_mJ_per_K2_per_mol_of_atoms": 1.07, "density_g_per_cm3": 3.92, "volume_Å3_per_atom": 15.52, "magnetic_order": "none", "dimensions_of_bonding": 3, "is_polar": false, "nearest_neighbours_Å": {"Ni–Al": 2.52, "Al–Al": 2.6, "Y–Al": 3.12}, "neighbours": {"Y": "16 Al at 3.12 to 3.50 Å and 4 Ni at 3.42 Å", "Ni": "10 Al at 2.52 to 2.77 Å and 2 Y at 3.42 Å [icosahedron]", "Al1": "2 Ni at 2.52 Å, 8 Al at 2.67 to 2.82 Å and 2 Y at 3.25 Å [distorted icosahedron]", "Al2 and Al5": "2 Ni at 2.54 to 2.56 Å, 8 Al at 2.65 to 2.89 Å and 2 Y at 3.15 to 3.50 Å [distorted icosahedron]", "Al3": "10 Al at 2.62 to 3.23 Å, 2 Ni at 2.64 Å and 1 Y at 3.12 Å", "Al4": "11 Al at 2.60 to 3.23 Å, 2 Ni at 2.77 Å and 1 Y at 3.14 Å"}, "lowest_mixture_of_other_formulas": [{"formula": "YNi3Al9", "space_group": "R32", "share_of_atoms": 0.667, "formation_energy_eV_per_atom": -0.553, "structure_is_by_analogy": true}, {"formula": "Al", "share_of_atoms": 0.231}, {"formula": "YAl3", "space_group": "P6_3/mmc", "share_of_atoms": 0.103, "formation_energy_eV_per_atom": -0.468, "structure_is_from": "the Materials Project"}], "energy_above_that_mixture_meV_per_atom": 63}, "notes_on_the_results": {"notes": ["The relaxed crystal is itself among the listed phases, one built by analogy with a form of YFe₂Al₁₀.", "No lower state came from starting with parallel or opposed spins."]}, "run_times": {"relaxation_and_ground_state": ["The learned potential PET-OMat, first guess at the structure, which DFT may not use (26 atoms): 9 s on 4 vCPUs (AMD EPYC).", "r²SCAN single point (26 atoms, 32 k-points, spin-polarised): 29 s on 4 vCPUs (AMD EPYC).", "r²SCAN single point, 10 runs: from 7 s (26 atoms, 96 k-points, light settings) to 33 s (52 atoms, 48 k-points, spin-polarised, light settings) on 16 vCPUs (AMD EPYC), summing to 2.8 min.", "r²SCAN relaxation, 2 runs (26 atoms): 16 s (108 k-points, 5 steps) and 24 s (240 k-points, 6 steps) on 16 vCPUs (AMD EPYC).", "r²SCAN single point with band energies (26 atoms, 108 k-points, bands at 103 k-points): 21 s on 16 vCPUs (AMD EPYC).", "Together these used 64 vCPU-minutes."]}}